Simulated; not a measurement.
{"formula": "PbCdGe2Cl8", "space_group": "P-1", "property": "relaxed structure and formation energy", "method": {"name": "r²SCAN+rVV10", "program": "dft"}, "notes": ["The values with spin–orbit coupling rest on a further run, with no atom moved. All the others leave it out. In our tests on four compounds of Pb, formation energies lay 0.12 eV per atom below measured enthalpies on average without the coupling, and 0.03 below with it.", "The hull is built from a list of measured and predicted phases of these elements, in the same method. Most of those were relaxed by a learned potential and then loosely by DFT, which in a few left the potential's cell as it was.", "Without spin–orbit coupling, which lowers free atoms of Tl, Pb, Bi and Po, the cohesive energy is too high.", "A label such as Cl1 counts that element's sites, in the structure's order.", "Through its 6 Cl, Pb shares edges with 2 Cd, and corners with 6 Ge. Through its 6 Cl, Cd shares edges with 2 Pb, and corners with 6 Ge. Through its 4 Cl, Ge shares corners with 3 Pb and 3 Cd.", "The formation energy is relative to fcc Pb, hcp Cd, diamond Ge and Cl₂ molecules.", "Our list of phases has no other structure of this formula, so none was compared.", "Without spin–orbit coupling, the gap in r²SCAN+rVV10 of a halide of Tl or Pb is typically about 10% too narrow.", "With spin–orbit coupling a gap in r²SCAN+rVV10 is usually too narrow, so it needn't be nearer the real one than the gap without."], "values": {"formation_energy_eV_per_atom": -1.147, "energy_above_hull_meV_per_atom": 57, "cohesive_energy_eV_per_atom": 3.07, "band_gap_eV": 3.27, "gap_is_direct": false, "least_direct_gap_eV": 3.33, "density_g_per_cm3": 3.76, "volume_Å3_per_atom": 27.52, "magnetic_order": "none", "formation_energy_with_spin_orbit_eV_per_atom": -1.12, "band_gap_with_spin_orbit_eV": 3.08, "least_direct_gap_with_spin_orbit_eV": 3.15, "dimensions_of_bonding": 3, "is_polar": false, "nearest_neighbours_Å": {"Ge–Cl": 2.35, "Cd–Cl": 2.56, "Pb–Cl": 2.87}, "neighbours": {"Pb": "6 Cl (2 at 2.87, 2 at 2.89 and 2 at 2.91 Å) [PbCl₆ octahedron, angles 76 to 104°]", "Cd": "6 Cl (2 at 2.56 and 4 at 2.69 Å) [CdCl₆ octahedron, angles 85 to 95°]", "Ge": "4 Cl at 2.35 to 2.87 Å [GeCl₄, with angles of 85 to 176°; 2 more Cl at 3.20 to 3.22 Å]", "Cl1 and Cl3": "1 Cd at 2.56 to 2.69 Å, 1 Pb at 2.87 to 2.91 Å and 1 Ge at 2.57 to 2.87 Å", "Cl2": "1 Ge at 2.35 Å and 1 Cd at 2.69 Å (Ge–Cl–Cd 136°)", "Cl4": "1 Ge at 2.37 Å and 1 Pb at 2.89 Å (Ge–Cl–Pb 130°)"}, "lowest_mixture_of_other_formulas": [{"formula": "GeCl4", "space_group": "P2_1/c", "share_of_atoms": 0.417, "formation_energy_eV_per_atom": -1.155, "structure_is_from": "the Materials Project"}, {"formula": "CdCl2", "space_group": "R-3m", "share_of_atoms": 0.25, "formation_energy_eV_per_atom": -1.429, "structure_is_from": "the Materials Project"}, {"formula": "PbCl2", "space_group": "Pnma", "share_of_atoms": 0.25, "formation_energy_eV_per_atom": -1.464, "structure_is_from": "the Materials Project"}, {"formula": "Ge", "share_of_atoms": 0.083}], "energy_above_that_mixture_meV_per_atom": 57}, "structure": {"cell": {"a": 5.946, "b": 6.667, "c": 8.336, "alpha": 89.13, "beta": 90.58, "gamma": 88.18}, "sites": [["Pb", "1a", 0, 0, 0], ["Cd", "1b", 0, 0, 0.5], ["Ge", "2i", 0.4841, 0.4537, 0.2616], ["Cl", "2i", 0.2122, 0.8163, 0.278], ["Cl", "2i", 0.2425, 0.3313, 0.4598], ["Cl", "2i", 0.287, 0.8794, 0.7356], ["Cl", "2i", 0.2615, 0.3544, 0.0403]], "relaxed_in": "r²SCAN+rVV10", "before_relaxation": {"source": "a calculated one from the Alexandria database", "space_group": "P-1", "cell": {"a": 6.245, "b": 6.794, "c": 8.423, "alpha": 89.81, "beta": 89.68, "gamma": 87.65}, "sites": [["Pb", "1a", 0, 0, 0], ["Cd", "1b", 0, 0, 0.5], ["Ge", "2i", 0.471, 0.4523, 0.2616], ["Cl", "2i", 0.2024, 0.8174, 0.2753], ["Cl", "2i", 0.2549, 0.3259, 0.4677], ["Cl", "2i", 0.2685, 0.8584, 0.7342], ["Cl", "2i", 0.2716, 0.3381, 0.0389]]}}, "notes_on_the_results": {"notes": ["DFT reaches this structure both by itself and after a learned potential has taken the relaxation's first steps. No distortion of lower symmetry was looked for, except any that an order of spins or orbitals brings, so the crystal may be unstable against one.", "No moments survive from a start with parallel spins.", "The band gap is indirect, from a point near k = (0.18, −0.11, 0.46) to a point near k = (0.29, −0.24, 0.41). At their nearest, the two edges' k-points lie 0.17 Å⁻¹ apart. The least direct gap lies at a point near k = (0.29, −0.18, 0.42). Here k is in the reciprocal axes of the conventional cell."], "on_the_method": {"known_error": "On compounds with a large volume per atom in our tests, it missed measured formation enthalpies by 0.06 eV per atom and volumes by 1.7% on average. Its competing phases and elements may have used any of our builds. Put on one zero, their energies agreed within 0.13 meV per atom in nine of ten, but about one magnetic run in fifty ended in another state."}}, "run_times": {"relaxation_and_ground_state": ["The learned potential PET-MAD, first guess at the structure, which DFT may not use (12 atoms): 10 s on 4 vCPUs (Intel Xeon).", "r²SCAN+rVV10 single point, 2 runs (12 atoms, spin-polarised): 9 s (36 k-points) and 12 s (32 k-points) on 16 vCPUs (Intel Xeon).", "r²SCAN+rVV10 single point (12 atoms, 24 k-points): 17 s on 4 vCPUs (Intel Xeon).", "r²SCAN+rVV10 relaxation, 4 runs (12 atoms): from 10 s (24 k-points, 7 steps) to 19 s (32 k-points, 10 steps) on 16 vCPUs (Intel Xeon), summing to 59 s.", "r²SCAN+rVV10 single point with band energies, 3 runs (12 atoms, 32 k-points): from 7 s (bands at 39 k-points) to 23 s (bands at 106 k-points) on 16 vCPUs (Intel Xeon), summing to 45 s.", "r²SCAN+rVV10+SOC single point with band energies, 2 runs (12 atoms, 24 k-points): 15 s (with a search for the band edges over many further k-points) and 19 s (bands at 14 k-points) on 16 vCPUs (Intel Xeon).", "Together these used 44 vCPU-minutes."]}}